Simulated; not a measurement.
{"formula": "La2AgZn3", "space_group": "Fmmm", "property": "electric field gradients and quadrupole couplings", "method": {"name": "r²SCAN", "program": "dft", "known_error": "In our tests on 74 crystals, 83 quadrupole couplings of various elements lay typically 10% from the measured ones, and within 25% four times in five, though small ones can be far off."}, "notes": ["The gradients are for atoms at rest. Vzz is the tensor's principal value of largest size. A coupling is the size of eQVzz/h, for the isotope's tabulated quadrupole moment Q (Stone, IAEA, INDC(NDS)-0833, 2021). A site's number counts its element's sites in the structure's order."], "caution": "Some of these results are doubtful; see the notes after them.", "values": {"sites": {"La1": {"Vzz_1e21_V_per_m2": 7.56, "asymmetry": 0.08, "Vzz_axis": "along a", "isotope": "139La", "quadrupole_coupling_size_MHz": 37.7, "highest_NQR_line_MHz": 8.06}, "La2": {"Vzz_1e21_V_per_m2": 6.3, "asymmetry": 0.23, "Vzz_axis": "along a (towards a neighbouring La)", "isotope": "139La", "quadrupole_coupling_size_MHz": 31.4, "highest_NQR_line_MHz": 6.69}, "Ag": {"Vzz_1e21_V_per_m2": 14.4, "asymmetry": 0.1}, "Zn1": {"Vzz_1e21_V_per_m2": 9.43, "asymmetry": 0.07, "isotope": "67Zn", "quadrupole_coupling_size_MHz": 27.8, "highest_NQR_line_MHz": 8.33}, "Zn2": {"Vzz_1e21_V_per_m2": 7.44, "asymmetry": 0.17, "isotope": "67Zn", "quadrupole_coupling_size_MHz": 22.0, "highest_NQR_line_MHz": 6.55}}}, "structure": {"cell": {"a": 7.372, "b": 9.314, "c": 16.172}, "sites": [["La", "8f", 0.25, 0.25, 0.25], ["La", "8g", 0.2416, 0, 0], ["Ag", "8i", 0, 0, 0.1681], ["Zn", "8i", 0, 0, 0.337], ["Zn", "16m", 0, 0.2443, 0.4182]], "relaxed_in": "r²SCAN", "starting_structure": "a calculated one from the Alexandria database"}, "ground_state": {"method": "r²SCAN", "program": "dft", "energy_above_hull_meV_per_atom": 20, "magnetic_order": "none"}, "notes_on_the_results": {"notes": ["At Ag, Zn1 and Zn2, a coarser mesh of k-points may change the gradient by up to a quarter, or by 0.04 × 10²¹ V/m² where it is small."]}, "run_times": {"this_property": ["r²SCAN single point with electric field gradients, 2 runs (12 atoms): 15 s (320 k-points) and 24 s (720 k-points) on 16 vCPUs (AMD EPYC)."]}}